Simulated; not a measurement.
{"formula": "Bi4Si3O12", "space_group": "I-43d", "property": "large polarons", "method": {"name": "r²SCAN, by Fröhlich's model and Feynman's solution of it, from the band masses, the Born charges and the vibrations at Γ", "program": "dft", "known_error": "In our tests on six simple semiconductors and halides, the electrons' coupling lay within 20% of the value that follows from measurements in five (listed by Devreese, arXiv:cond-mat/0004497) and was half of it in CuCl (whose measured phonon we took from memory), and holes, edges of d or f bands and compounds of Pb, Bi or Po weren't tested."}, "notes": ["Spin–orbit coupling is left out. Where an edge is made of the levels of Bi, other than s levels, it can change that carrier's mass severalfold, and the other values change with the mass.", "Masses are in electron masses, at the polar phonons' energy from each band edge, and α is the Fröhlich coupling. The model leaves out short-range forces, which can trap a carrier whatever its α.", "Here k is in the reciprocal vectors of the cell that is given.", "The remaining notes are on the crystal's structure and ground state.", "With spin–orbit coupling a gap in r²SCAN is usually too narrow, so it needn't be nearer the real one than the gap without."], "caution": "The crystal's structure or ground state is in some doubt; see the notes after the results.", "structure": {"cell": {"a": 10.311}, "sites": [["Bi", "16c", 0.0839, 0.0839, 0.0839], ["Si", "12a", 0.375, 0, 0.25], ["O", "48e", 0.038, 0.1179, 0.6903]], "relaxed_in": "r²SCAN", "starting_structure": "a measured one from the Crystallography Open Database"}, "values": {"electron_frohlich_coupling": 4.48, "electron_polaron_binding_meV": 271, "electron_polaron_mass_m_e": null, "hole_frohlich_coupling": 3.95, "hole_polaron_binding_meV": 237, "hole_polaron_mass_m_e": 4.5, "mean_longitudinal_polar_phonon_meV": 57}, "ground_state": {"method": "r²SCAN", "program": "dft", "energy_above_hull_meV_per_atom": 0, "magnetic_order": "none"}, "notes_on_the_results": {"notes": ["ε∞ is 3.93 and ε₀ is 15.6, and 1/ε∞ − 1/ε₀, as a mean over directions, is 0.190. The longitudinal polar modes that screen most lie between 31 and 123 meV. One mean stands for them only roughly.", "Electrons, at a point near k = (0.53, 0, 0): the conductivity mass is 2.6, and α uses ⟨√m⟩² = 2.1. Summed over the polar modes, α is 4.48, and with a mean phonon of 57 meV the length √(ħ/2mω) is 5.7 Å. The polaron is bound by 271 meV, and its mass is 8.6. So heavy a carrier, with so short a length, may really be a small polaron, which this model doesn't describe. The band is no ellipsoid, and by a rough estimate its warping could change the polaron's mass by a tenth to a fifth. By another interpolation of the bands, summed over the whole zone with any other valleys, the conductivity mass is about 2.2 instead, so the polaron's mass counts as no value.", "Holes, at H: the conductivity mass is 1.8, and α uses ⟨√m⟩² = 1.6, over 2 bands. Summed over the polar modes, α is 3.95, and with a mean phonon of 57 meV the length √(ħ/2mω) is 6.4 Å. The polaron is bound by 237 meV, and its mass is 4.5. The bands' mixing, which is left out, would make the polaron heavier.", "Each band within 0.12 eV of an edge is calculated out to 0.4 Å⁻¹ from it, and interpolated smoothly between the calculated directions. The conductivity mass is from the carriers' mean squared speed in those bands, by Boltzmann's weights. Their kT is set to two fifths of the phonons' energy, so that a parabolic band's current would be carried at that energy.", "For the coupling and the range of masses, a band is taken as a parabola in each direction, which understates α and the polaron's mass where it flattens further out. Where it doesn't reach the phonons' energy, the parabola is fitted where it comes nearest to that, and is rough. In the coupling, a split-off band counts by its Boltzmann factor at 300 K, or is left out if it's over 0.04 eV away and flat in some direction. A polaron's mass is the conductivity mass times the factor that Feynman's whole solution gives for the ellipsoid that best fits its band.", "The remaining notes are on the crystal's structure and ground state.", "The ground state's band edges weren't searched for again with spin–orbit coupling, so its gap with that may be too wide.", "Without spin–orbit coupling, a wide gap in r²SCAN of an oxide of Bi is typically within about 10% of the measured edge of absorption."]}, "run_times": {"this_property": ["r²SCAN DFPT Γ-point phonons, permittivity and Born charges with their ground state (38 atoms, 3×3×3 k-mesh): 90 s on one H100 GPU.", "r²SCAN single point with band energies, 3 runs (38 atoms, 3×3×3 k-mesh): from 70 s (bands at 49 k-points) to 3.5 min (bands at 169 k-points) on 16 vCPUs (Intel Xeon), summing to 5.9 min.", "Together these used 95 vCPU-minutes and 90 s of an H100."]}}